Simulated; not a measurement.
{"formula": "FeTe2O5Br", "space_group": "P2_1/c", "property": "the elastic constants, and the bulk, shear and Young's moduli, in a hybrid", "method": {"name": "small strains in a hybrid, starting from the crystal as relaxed in HSEsol", "program": "dft", "run_in": "HSEsol", "as_run": ["The DFT code strained the relaxed crystal in HSEsol. Its stresses aren't corrected for its coarse k-mesh, since we make no such correction for a magnetic insulator."], "by_quantity": ["bulk modulus: HSEsol, Hill's mean"], "in_general": "The crystal is strained slightly along each independent direction, in the hybrid that relaxed it and its own magnetic order. Each cell's atoms are relaxed on a coarse k-mesh, and r²SCAN's change of stress on a fine one corrects for that, except in a magnetic or correlated insulator, or where a strain nearly closes r²SCAN's gap. The moduli are Hill's means at 0 K. The DFT code relaxes the crystal and each strained cell's atoms, and gives the stresses. Our own scripts combine them and fit the constants."}, "notes": ["The DFT code strained the relaxed crystal in HSEsol. Its stresses aren't corrected for its coarse k-mesh, since we make no such correction for a magnetic insulator."], "caution": "Some of these results are doubtful; see the notes after them.", "values": {"bulk_modulus_in_GPa": 38, "shear_modulus_in_GPa": 20, "Young's_modulus_in_GPa": 50}, "structure": {"cell": {"a": 13.348, "b": 6.558, "c": 14.187, "beta": 108.3}, "sites": [["Fe", "4e", 0.0619, 0.2046, 0.1451], ["Fe", "4e", 0.1165, 0.0022, 0.4762], ["Te", "4e", 0.1107, 0.6879, 0.2138], ["Te", "4e", 0.1956, 0.5177, 0.522], ["Te", "4e", 0.2795, 0.2133, 0.3616], ["Te", "4e", 0.3604, 0.0335, 0.6405], ["Br", "4e", 0.3834, 0.6409, 0.7783], ["Br", "4e", 0.4329, 0.7139, 0.0437], ["O", "4e", 0.0096, 0.2418, 0.2531], ["O", "4e", 0.037, 0.5125, 0.1041], ["O", "4e", 0.0884, 0.7024, 0.4497], ["O", "4e", 0.0993, 0.5771, 0.6366], ["O", "4e", 0.1111, 0.2142, 0.0206], ["O", "4e", 0.1866, 0.0179, 0.38], ["O", "4e", 0.2092, 0.2277, 0.7272], ["O", "4e", 0.2087, 0.0521, 0.894], ["O", "4e", 0.2271, 0.5898, 0.0933], ["O", "4e", 0.3308, 0.2361, 0.546]], "relaxed_in": "HSEsol", "starting_structure": "a measured one from the Crystallography Open Database"}, "notes_on_the_results": {"notes": ["Elastic constants in GPa (atoms relaxed under strains of about 1%, x along a and y in the plane of a and b): C₁₁ = 57.9, C₁₂ = 20.1, C₁₃ = 18.9, C₂₂ = 118, C₂₃ = 22.4, C₃₃ = 60.5, C₄₄ = 30.3, C₅₅ = 12.4, C₆₆ = 13.6, C₁₅ = 6.0, C₂₅ = 0.2, C₃₅ = −8.6, C₄₆ = −4.9.", "A polycrystal, by Hill's mean: bulk modulus 38.1 GPa, shear modulus 19.6 GPa, Young's modulus 50.1 GPa, Poisson's ratio 0.28. The crystal is so anisotropic that the mean is only a rough guide, since Reuss's and Voigt's bounds put the shear modulus between 16.2 and 22.9 GPa."]}, "run_times": {"this_calculation": ["HSEsol relaxation in a fixed cell for the elastic constants, 9 runs (72 atoms, 2 k-points, spin-polarised): from 32 min (6 steps) to 1.7 h (13 steps) on 32 vCPUs, summing to 8.7 h."]}}